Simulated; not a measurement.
{"material": "amorphous In₅₄Zn₄₆ oxide", "family": "amorphous oxide semiconductors", "design": {"base": "In", "second": "Zn", "second_percent": 46, "third": null, "third_percent": 0, "fourth": null, "fourth_percent": 0}, "nominal_atomic_percent": {"In": 23.79, "O": 55.95, "Zn": 20.26}, "method": "One cell of this glass, which learned potentials quenched from the melt and DFT then relaxed. One cell's values scatter about the glass's. Springs kept the hot anions from pairing. So fast a quench leaves more disorder than a real glass has, and the composition may really crystallise or unmix. VASP then calculated the cells in r²SCAN+rVV10 at one k-point, without spin. A cell counts as relaxed if no force is over 0.15 eV/Å. A learned potential proposes how the ions follow a strain or a field, and directions in which it slides are pinned. That can leave one cell's modulus a fifth too high. The moduli are Voigt's averages, an upper bound. Neighbours are counted within 1.32 times the cation's usual distance to its three nearest anions, and their means are over the cations. The mean bond length averages each kind of bond's median. The formation energy is from the elements' crystals and molecules, whose runs had their own cutoff and k-meshes, with no correction. The electrons' responses are plain r²SCAN's. The spectrum is of independent electrons on a finer mesh, with the empty bands raised by HSE06's shift. Tauc's line is fitted where α is 30,000 to 200,000 per cm, and no gap is given where it ends well below the cells' lowest transitions. The index is at 633 nm, from ε∞ in a finite field, with that spectrum's dispersion.", "check_against_measurements": {"summary": "Against measurements on dense films and bulk glasses of oxides and oxynitrides, this method's mean error, and its root-mean-square error in a change, were: density 1% low and 5% (45 cases); Young's modulus 18% low and 21% (29 cases); index 1% high and 3% (34 cases); dielectric constant κ 3% low and 37% (76 cases); Tauc gap 13% low and 23% (31 cases, and 1 with no value). Over amorphous materials of all sorts, they were 1% high and 2% for 50 bond lengths, and 1% high and 13% for 53 coordination numbers. No formation energy or thermal conductivity was compared.", "properties": {"density": {"bar": "met", "least_change_taken_as_resolved": "12%"}, "Young's modulus": {"bar": "missed, with an error in a change of 21% (23% among films), against a bar of 11% and 64% for predicting no change", "least_change_taken_as_resolved": "26%"}, "refractive index": {"bar": "missed, with an error in a change of 4.1% among films, against a bar of 3.5% and 19% for predicting no change", "least_change_taken_as_resolved": "7%"}, "dielectric constant κ": {"bar": "missed, with an error in a change of 37% (45% among films), against a bar of 15% and 90% for predicting no change", "least_change_taken_as_resolved": "57%"}, "mean bond length": {"bar": "missed, with an error in a change of 2.7% among films, against a bar of 2% and 22% for predicting no change", "least_change_taken_as_resolved": "4%"}, "mean coordination number": {"bar": "missed, with an error in a change of 13% (15% among films), against a bar of 10% and 69% for predicting no change", "least_change_taken_as_resolved": "17%"}}}, "atoms_in_the_cell": {"In": 24, "O": 56, "Zn": 20}, "density_g_per_cm3": 6.377, "youngs_modulus_gpa": 91.18, "mean_coordination": 4.864, "mean_bond_length_angstrom": 2.088, "formation_energy_ev_per_atom": -1.674, "bulk_modulus_gpa": 95.158, "shear_modulus_gpa": 34.015, "failures": [], "structure_from_the_learned_potential": {"cubic_cell_side_angstrom": 10.919, "positions_angstrom": {"In": [[3.101, 5.678, 6.956], [6.398, 4.935, 8.646], [7.933, 2.064, 7.831], [8.385, 9.655, 5.63], [6.869, 5.987, 2.781], [3.638, 6.696, 10.686], [5.542, 10.474, 4.811], [0.603, 7.021, 9.599], [10.082, 1.468, 5.525], [0.863, 9.357, 3.897], [1.756, 1.77, 7.499], [7.25, 3.559, 0.681], [2.533, 9.019, 6.889], [4.257, 3.792, 1.795], [9.764, 4.182, 3.549], [9.945, 1.337, 10.876], [10.608, 6.772, 6.187], [10.402, 10.031, 8.341], [1.963, 4.111, 4.525], [4.958, 0.76, 1.391], [5.002, 2.963, 6.367], [2.207, 1.466, 10.556], [5.684, 7.939, 7.634], [9.39, 8.766, 1.037]], "O": [[8.305, 0.703, 6.278], [7.378, 10.064, 3.759], [6.661, 4.518, 4.246], [0.795, 5.041, 2.914], [6.394, 9.437, 6.362], [2.542, 7.869, 3.166], [1.279, 8.844, 8.545], [2.986, 2.803, 3.068], [6.667, 3.084, 9.643], [3.268, 1.082, 8.754], [6.931, 3.735, 6.914], [4.165, 9.247, 8.454], [7.588, 7.794, 1.47], [4.834, 10.196, 2.796], [10.24, 6.072, 8.188], [3.698, 5.159, 4.962], [7.854, 5.846, 10.012], [4.282, 4.199, 7.993], [7.072, 8.592, 9.251], [9.017, 10.835, 1.189], [1.332, 3.153, 9.022], [2.002, 0.107, 3.41], [3.932, 7.504, 6.364], [5.302, 1.658, 4.705], [3.148, 10.533, 0.504], [10.707, 8.253, 2.485], [1.931, 7.842, 0.311], [8.712, 2.244, 3.72], [9.888, 8.458, 9.957], [5.741, 5.097, 1.189], [9.867, 2.81, 7.203], [0.581, 0.177, 10.035], [5.219, 6.544, 9.34], [9.436, 8.535, 7.04], [0.799, 2.309, 1.002], [6.098, 2.398, 2.016], [0.143, 5.805, 0.339], [8.509, 4.881, 1.99], [5.874, 0.19, 10.51], [9.169, 3.194, 10.873], [3.616, 10.554, 5.875], [1.142, 5.087, 6.334], [2.868, 2.553, 5.936], [2.913, 4.816, 0.469], [0.348, 2.71, 4.271], [4.836, 8.198, 0.691], [5.713, 7.425, 3.686], [8.872, 0.52, 9.13], [1.08, 8.195, 5.613], [2.403, 6.1, 8.927], [7.147, 6.458, 7.26], [5.803, 1.414, 7.674], [4.033, 2.322, 0.228], [0.532, 0.277, 6.852], [9.319, 5.645, 5.01], [10.037, 10.509, 4.373]], "Zn": [[4.642, 9.594, 10.257], [3.21, 1.174, 4.533], [8.745, 0.383, 3.043], [3.943, 7.018, 4.323], [6.316, 8.844, 2.515], [1.088, 6.878, 2.057], [4.591, 10.914, 7.585], [1.776, 9.553, 10.347], [9.318, 5.202, 0.117], [10.894, 4.249, 7.855], [8.553, 7.282, 8.584], [6.606, 7.279, 10.72], [1.234, 1.716, 2.771], [1.058, 4.259, 1.065], [2.888, 4.214, 9.454], [3.373, 9.072, 1.95], [7.446, 10.356, 9.716], [7.563, 5.251, 5.786], [6.82, 2.636, 3.876], [5.137, 1.872, 9.49]]}}, "structure_relaxed_by_dft": {"cubic_cell_side_angstrom": 10.89, "positions_angstrom": {"In": [[3.09, 5.667, 6.952], [6.382, 4.918, 8.614], [7.909, 2.042, 7.803], [8.348, 9.611, 5.593], [6.883, 5.995, 2.786], [3.641, 6.69, 10.683], [5.519, 10.426, 4.783], [0.611, 7.004, 9.578], [10.072, 1.438, 5.5], [0.856, 9.309, 3.895], [1.742, 1.764, 7.48], [7.23, 3.574, 0.673], [2.515, 9.012, 6.871], [4.263, 3.81, 1.822], [9.747, 4.161, 3.534], [9.917, 1.341, 10.827], [10.572, 6.74, 6.174], [10.361, 10.004, 8.301], [1.966, 4.088, 4.521], [4.916, 0.795, 1.397], [4.989, 2.974, 6.324], [2.198, 1.473, 10.52], [5.659, 7.927, 7.628], [9.356, 8.731, 1.026]], "O": [[8.304, 0.678, 6.264], [7.347, 10.022, 3.727], [6.604, 4.511, 4.223], [0.801, 5.017, 2.918], [6.366, 9.421, 6.355], [2.53, 7.835, 3.169], [1.261, 8.808, 8.514], [2.984, 2.776, 3.055], [6.651, 3.078, 9.618], [3.266, 1.078, 8.726], [6.933, 3.721, 6.882], [4.136, 9.225, 8.445], [7.569, 7.756, 1.478], [4.798, 10.188, 2.786], [10.217, 6.048, 8.174], [3.715, 5.119, 4.966], [7.835, 5.822, 9.976], [4.28, 4.182, 7.974], [7.042, 8.579, 9.245], [8.966, 10.801, 1.148], [1.334, 3.138, 9.028], [1.999, 0.076, 3.383], [3.917, 7.486, 6.353], [5.295, 1.643, 4.689], [3.129, 10.53, 0.508], [10.677, 8.228, 2.466], [1.937, 7.839, 0.32], [8.698, 2.234, 3.701], [9.852, 8.427, 9.917], [5.733, 5.122, 1.189], [9.879, 2.756, 7.206], [0.575, 0.183, 9.983], [5.199, 6.525, 9.322], [9.403, 8.502, 7.009], [0.78, 2.294, 0.997], [6.084, 2.412, 2.004], [0.158, 5.797, 0.349], [8.501, 4.871, 1.985], [5.853, 0.212, 10.507], [9.148, 3.195, 10.833], [3.609, 10.519, 5.853], [1.138, 5.068, 6.316], [2.858, 2.543, 5.921], [2.912, 4.83, 0.508], [0.357, 2.688, 4.262], [4.833, 8.195, 0.717], [5.705, 7.425, 3.686], [8.848, 0.52, 9.099], [1.078, 8.153, 5.605], [2.403, 6.078, 8.922], [7.116, 6.45, 7.235], [5.792, 1.426, 7.637], [4.009, 2.361, 0.222], [0.563, 0.237, 6.81], [9.28, 5.646, 4.968], [10.008, 10.464, 4.342]], "Zn": [[4.631, 9.582, 10.243], [3.2, 1.161, 4.513], [8.711, 0.374, 3.011], [3.946, 6.994, 4.325], [6.247, 8.827, 2.447], [1.083, 6.842, 2.048], [4.61, 10.877, 7.565], [1.77, 9.539, 10.303], [9.308, 5.193, 0.101], [10.865, 4.228, 7.85], [8.534, 7.275, 8.564], [6.589, 7.243, 10.701], [1.224, 1.687, 2.758], [1.063, 4.236, 1.066], [2.905, 4.199, 9.456], [3.313, 9.081, 1.958], [7.434, 10.337, 9.75], [7.527, 5.245, 5.759], [6.809, 2.624, 3.866], [5.108, 1.887, 9.451]]}}, "run_times": ["melt and quench on the learned potential PET-MAD-S 1.6, 6 runs (100 to 102 atoms): 5,627 to 13,929 s each on 4 vCPUs (AMD EPYC, Intel Xeon).", "r²SCAN+rVV10 relaxation in VASP, 6 runs (100 to 102 atoms): 780 to 4,420 s each on 16 vCPUs (AMD EPYC, Intel Xeon).", "r²SCAN response to a field in VASP, 4 runs (100 to 102 atoms): 1,815 to 4,792 s each on 16 vCPUs (AMD EPYC, Intel Xeon).", "r²SCAN+rVV10 force constants in VASP, 4 runs (100 to 102 atoms): 1,551 to 2,079 s each on 16 vCPUs (AMD EPYC, Intel Xeon).", "r²SCAN+rVV10 elastic constants in VASP, 6 runs (100 to 102 atoms): 2,380 to 3,690 s each on 16 vCPUs (AMD EPYC, Intel Xeon).", "HSE06 levels in VASP, 4 runs (100 to 102 atoms): 286 to 624 s each on 16 vCPUs (AMD EPYC, Intel Xeon).", "r²SCAN optical spectrum in VASP, 4 runs (100 to 102 atoms): 1,448 to 2,830 s each on 16 vCPUs (AMD EPYC, Intel Xeon)."]}